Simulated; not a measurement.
{"formula": "Ba3InTi2O9", "space_group": "P-3m1", "property": "magnetic ordering temperature, exchange couplings and magnons", "method": {"name": "r²SCAN linear response, with a classical Monte Carlo", "program": "The DFT code and UppASD 6.0.2"}, "notes": ["These values belong to the calculated collinear order, which may well not be the real one, and another order would have others.", "The spins are turned slightly, with all the electrons free to relax, and the energy is mapped on E = −Σ J e·e over pairs of unit vectors, so a positive J favours parallel spins.", "The Curie–Weiss temperature is much rougher than an ordering temperature, and can have the wrong sign where couplings compete.", "A coupling's neighbours are the number of such pairs that an atom of its first site has, on average.", "An element's sites are numbered as they come in the structure.", "The remaining notes are on the crystal's structure and ground state.", "r²SCAN can give a metal moments that are too large, or that the real one lacks, and can choose the wrong order."], "caution": "Some of these results are doubtful; see the notes after them.", "structure": {"cell": {"a": 5.768, "c": 7.094}, "sites": [["Ba", "1a", 0, 0, 0], ["Ba", "2d", "1/3", "2/3", 0.328], ["In", "1b", 0, 0, 0.5], ["Ti", "2d", "1/3", "2/3", 0.8251], ["O", "3e", 0.5, 0, 0], ["O", "6i", 0.1742, 0.8258, 0.6789]], "relaxed_in": "r²SCAN", "starting_structure": "a calculated one from the Alexandria database"}, "values": {"curie_temperature_K": 131, "mean_field_temperature_K": 202, "curie_weiss_temperature_K": 202, "model_keeps_the_order": true, "magnon_bandwidth_meV": 527, "spin_wave_stiffness_meV_Å2": 718, "exchange_stiffness_pJ_per_m": 1.4, "mean_spins_with_what_they_induce_μB": {"O1": 0.33}, "chief_couplings": [{"pair": "O1–O1", "distance_Å": 2.88, "neighbours": 4, "J_meV": 10.4}, {"pair": "O1–O1", "distance_Å": 5.0, "neighbours": 4, "J_meV": -2.5}, {"pair": "O1–O1", "distance_Å": 5.77, "neighbours": 4, "J_meV": 4.3}, {"pair": "O1–O1", "distance_Å": 5.77, "neighbours": 2, "J_meV": 1.0}, {"pair": "O1–O1", "distance_Å": 7.63, "neighbours": 8, "J_meV": -0.5}, {"pair": "O1–O1", "distance_Å": 8.65, "neighbours": 4, "J_meV": 1.0}, {"pair": "O1–O1", "distance_Å": 8.68, "neighbours": 4, "J_meV": 0.6}, {"pair": "O1–O1", "distance_Å": 8.68, "neighbours": 4, "J_meV": 0.0}]}, "ground_state": {"method": "r²SCAN", "program": "dft", "energy_above_hull_meV_per_atom": 28, "magnetic_order": "ferromagnetic", "kind_of_order_is_decided_in_this_method": false}, "notes_on_the_results": {"notes": ["No d or f shell in it has a moment of over 0.25 μB, so the model takes the atoms with the largest moments for its spins. Such moments needn't act as rigid spins, so its temperatures may be far off.", "An oxide or a halide without a gap is often a false metal, whose couplings can be far from the real crystal's.", "In this calculation it is a metal.", "All of one atom's couplings add up to: O1 +52.3 meV. The model fades them out between 12 and 24 Å, and each sum is of the faded ones, though the chief couplings are given whole.", "In the model this order is stable against every small turn, so no spiral, canting or other order lies lower.", "Moments this small change their size as they turn, which the model leaves out, so the temperatures may be wrong by a factor of two or more.", "The magnons are from linear spin-wave theory without anisotropy. Their stiffness is the geometric mean of three principal values that run from 340 to 1000 meV Å². The higher magnons would be broadened by the electrons' spin flips. The model holds these small moments at a fixed size, so its magnons may be far off.", "The response is on a k-mesh of 525 points, with a smearing of 0.1 eV.", "A metal's distant couplings converge slowly. In our test on 142 metals of up to 16 atoms, by the force theorem, a k-mesh 1.5 times as fine, with the couplings faded out by 36 Å, changed the mean-field temperature by a median 1%. It changed those stiffnesses and magnon speeds that we would give as values by a median 3%, and one in ten by over 14%, and it reversed the order's stability against small turns in 9 of the metals.", "The remaining notes are on the crystal's structure and ground state.", "The magnetic order is undecided, since the lowest states are too close to rank with confidence.", "The ground state's Fermi level lies about 0.3 eV below a gap of about 3.1 eV, with 1 hole between them for every 15 atoms. The crystal's carriers and moments are those of holes in its anions' p bands. A functional without exact exchange spreads such holes too far, and so can a hybrid on the same symmetric structure. A real crystal would probably trap them, on single anions or in bonds between two, and not be a magnetic metal."]}, "run_times": {"this_property": ["r²SCAN single point (15 atoms, 100 k-points, spin-polarised, light settings): 14 s on 4 vCPUs (AMD EPYC).", "r²SCAN single point with exchange couplings (15 atoms, 525 k-points, spin-polarised): 5.4 min on 8 vCPUs (Intel Xeon).", "UppASD, classical Heisenberg Monte Carlo temperature scan with the model's ground state and spin waves (3 spins and 1,293 couplings per cell, supercells of some thousands of spins): 7.7 min on 2 vCPUs (AMD EPYC).", "Together these used 60 vCPU-minutes."]}}